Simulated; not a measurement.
{"material": "amorphous SiO₂/largely crystalline HfO₂ with an oxide layer of 50% Ge and 50% Y", "family": "dipole layers between amorphous silica and largely crystalline hafnia", "design": {"dopant": "Y", "codopant": "Ge", "share": 50}, "added_cations_1e14_per_cm2": {"Ge": 3.63, "Y": 3.63}, "method": "Learned potentials made this structure. NEP89 quenched the two films, and PET-MAD relaxed them, and then, with every mass set to 25 u, melted the middle of the stack at 5000 K, held it at 3200 K for 4.5 ps, cooled it to 1400 K in 9 ps and then to 100 K, and relaxed it. r²SCAN at 500 eV (PAW, Γ point, dipole correction) then relaxed it for up to 12 steps, towards 0.12 eV/Å. Atoms tagged 0 stayed where the potentials put them, and those tagged 2 moved as one body. The undoped stacks' and crystalline oxides' values were calculated beforehand in the DFT code, with the same PAW files. A threshold shift is the vacuum step of a blank, which is the same stack with a layer of HfO₂, less this stack's.", "check_against_measurements": "This method missed its check: for six elements, differences between mean shifts were 0.32 V off, where 0.25 was allowed and predicting no change gives 0.44. That supports a large change's direction, and not its size. The other quantities are unchecked. No measured shift was compared for Ge. Measured with Y alone, in other stacks: −0.14 V for 0.1 nm of its oxide, and −0.22 V for 0.7 nm (Zheng et al., IEEE Transactions on Electron Devices, 2022).", "limits": "There is no silicon channel, gate metal or fixed charge, and the layer was put at the interface by hand. The potentials have no explicit long-range electrostatics. PET-MAD's energies favour large dipoles more than r²SCAN's do, so it probably exaggerates differences between layers. The slab's free faces can set its gap. The melt's height is fixed by an assumed volume for each oxide, which the added thickness mostly repeats.", "note": "This is one small glass. Its step scatters from glass to glass by 0.6 to 1.2 V, depending on the layer, so only the mean of many is a prediction. A state's shares are as the DFT code divides it among the atoms, and another division would give other shares.", "zero_of_the_shifts": "The blank only adds HfO₂ to HfO₂, which should shift nothing, yet its vacuum step lies 0.26 ± 0.05 V from that of the stack with no layer, for an unknown cause. So the zero of these shifts is unsure by about that much, and those from the blank were mostly more negative than the measured ones. This layer's mean shift is negative from the blank and positive from the stack with no layer, so the calculation doesn't show which way it moves a threshold.", "threshold_shift_of_all_cells_V": {"mean": -0.162, "standard_error": 0.073, "cells": 127, "mean_from_the_stack_with_no_layer": 0.098}, "r2SCAN": {"vacuum_step_hafnia_less_silica_eV": -1.458, "slab_gap_eV": 3.934, "highest_filled_state_shares": {"O": 0.95, "Si": 0.0, "Hf": 0.04, "Ge": 0.0, "Y": 0.0}, "lowest_empty_state_shares": {"O": 0.58, "Si": 0.03, "Hf": 0.03, "Ge": 0.3, "Y": 0.06}, "threshold_shift_V": -0.232, "largest_force_left_eV_per_angstrom": 0.116, "dopants": {"Ge": {"effective_coordination_number": 3.91, "oxygen_bond_angstrom": 1.762, "share_of_its_oxygens_on_Si": 0.38, "share_of_its_oxygens_on_Hf": 0.31}, "Y": {"effective_coordination_number": 5.38, "oxygen_bond_angstrom": 2.268, "share_of_its_oxygens_on_Si": 0.15, "share_of_its_oxygens_on_Hf": 0.7}}, "Si_O_Si_bridges": 44, "oxygens_on_one_Si": 8, "O_O_bonds": 0}, "structure_from_the_learned_potentials": {"cell_angstrom": [10.5, 10.5, 29.0], "elements": "O O O O O O O O O Si O O Si Si O Si Si Si O O O O O O O Si O O O O O Si O O O O O O O O O O Si Si Si O Si O O O Si O O O Si Si O O Si Si Si O Si O Si Si O O Si O Si Si O Hf O O O O O O O Hf Hf O O O Hf Hf O Hf O O O Hf Hf O Hf O O O Hf O O O O O O Hf O O O O Hf O O Hf O Hf Hf O O O O Hf O Hf O O O O O Hf O Hf Hf O Hf Hf O Hf O Hf O O O Ge O Ge Y O O O Y Y O O O O Ge O Y O O O O Ge", "tags": "1001000100101011101011011101100011011110001100100000001011101111101100002221211212211121211222111111121212112122211111221221121112222212212221221111111111111111111111", "positions_angstrom": [[1.992, 1.833, 10.286], [7.977, 2.748, 6.78], [0.426, 9.484, 7.362], [2.836, 8.83, 13.901], [2.584, 2.646, 5.652], [4.185, 0.449, 6.113], [9.515, 9.741, 5.175], [1.754, 5.532, 9.943], [2.039, 4.202, 7.678], [7.746, 1.691, 7.975], [0.708, 10.085, 11.408], [6.371, 1.012, 7.518], [3.159, 1.707, 9.175], [0.568, 9.525, 5.736], [2.819, 6.292, 14.433], [5.096, 4.56, 9.38], [1.598, 5.57, 11.575], [9.56, 9.828, 8.15], [6.334, 10.255, 10.327], [1.297, 8.131, 5.238], [8.581, 6.175, 10.019], [4.287, 3.041, 9.276], [8.597, 4.931, 5.538], [9.279, 8.134, 11.825], [7.557, 1.998, 9.57], [1.575, 0.981, 11.622], [0.085, 3.268, 6.15], [8.078, 5.848, 12.593], [5.216, 5.453, 10.784], [8.351, 9.051, 7.394], [9.152, 0.88, 7.98], [5.559, 10.349, 6.771], [1.212, 4.14, 14.702], [0.093, 5.233, 12.134], [2.138, 6.81, 7.414], [3.971, 0.379, 9.614], [9.628, 9.198, 9.586], [6.734, 1.899, 12.004], [2.599, 4.598, 12.461], [9.245, 4.48, 8.122], [2.243, 1.184, 7.804], [7.773, 6.522, 7.489], [8.225, 6.944, 11.41], [3.038, 7.388, 13.245], [9.147, 3.828, 6.614], [1.614, 5.299, 5.355], [2.597, 4.707, 14.121], [8.038, 7.598, 5.153], [1.598, 0.23, 5.402], [6.657, 4.666, 8.749], [1.607, 3.85, 6.16], [4.051, 5.562, 8.672], [10.165, 6.702, 6.518], [6.602, 9.758, 5.632], [7.312, 0.952, 10.798], [1.216, 6.734, 6.079], [0.665, 1.912, 12.516], [4.764, 0.084, 14.19], [5.01, 9.648, 9.577], [2.69, 1.112, 6.235], [5.232, 7.062, 11.187], [1.968, 7.093, 12.049], [9.716, 9.552, 11.142], [4.548, 8.233, 10.246], [3.144, 10.427, 13.874], [8.066, 5.465, 8.67], [3.81, 3.856, 14.839], [8.645, 0.255, 11.427], [8.619, 6.443, 6.116], [5.19, 9.317, 8.003], [2.451, 5.576, 8.426], [8.099, 9.102, 5.782], [5.528, 3.995, 22.03], [4.059, 7.496, 23.417], [2.763, 2.249, 23.792], [4.188, 5.772, 19.896], [5.205, 9.245, 23.843], [6.915, 5.804, 20.117], [6.052, 2.528, 16.448], [8.058, 3.997, 21.84], [7.107, 4.027, 18.283], [6.645, 5.745, 22.321], [1.394, 2.248, 22.318], [1.661, 2.265, 20.208], [9.702, 4.028, 18.05], [1.724, 0.679, 18.158], [1.396, 9.247, 22.315], [0.477, 5.721, 18.558], [10.456, 2.245, 23.844], [3.065, 0.469, 19.679], [7.062, 7.473, 18.023], [2.764, 9.25, 23.79], [2.762, 5.752, 23.791], [4.058, 0.495, 23.42], [8.38, 4.006, 19.804], [4.158, 2.263, 19.941], [3.108, 4.021, 19.709], [4.6, 0.505, 18.19], [9.669, 0.676, 18.112], [4.558, 7.538, 18.123], [5.661, 9.253, 18.435], [2.808, 7.497, 21.833], [1.707, 9.25, 20.1], [5.203, 5.745, 23.843], [1.692, 3.984, 18.227], [8.013, 5.748, 23.797], [6.932, 2.254, 20.187], [5.65, 2.272, 18.518], [0.278, 3.998, 22.031], [6.908, 9.242, 20.084], [0.279, 7.498, 22.03], [10.457, 9.247, 23.843], [9.309, 7.497, 23.423], [7.453, 0.812, 14.476], [9.504, 2.28, 20.011], [5.647, 5.774, 18.424], [9.507, 5.738, 20.01], [8.311, 0.468, 16.522], [4.057, 3.995, 23.421], [8.059, 0.497, 21.838], [9.415, 9.179, 19.734], [8.015, 2.249, 23.798], [8.06, 7.496, 21.839], [0.493, 2.277, 18.586], [1.676, 5.729, 20.198], [6.646, 2.247, 22.323], [4.212, 9.247, 19.908], [7.157, 0.64, 18.218], [6.098, 5.37, 16.276], [2.808, 0.498, 21.834], [5.53, 0.497, 22.031], [9.311, 0.496, 23.421], [0.28, 0.497, 22.027], [1.394, 5.749, 22.317], [3.061, 7.536, 19.677], [5.205, 2.246, 23.847], [6.646, 9.247, 22.32], [8.409, 0.487, 19.801], [5.532, 7.496, 22.03], [9.308, 3.996, 23.424], [8.014, 9.25, 23.796], [8.347, 7.444, 19.642], [2.806, 3.997, 21.836], [10.456, 5.747, 23.845], [2.952, 0.494, 12.359], [7.426, 2.358, 13.516], [6.759, 7.569, 11.233], [9.374, 5.001, 13.382], [8.083, 7.588, 15.941], [9.605, 7.135, 17.884], [1.722, 7.331, 18.155], [6.6, 3.705, 14.247], [0.599, 2.113, 14.553], [0.424, 9.205, 18.119], [2.187, 0.701, 14.886], [4.532, 4.017, 18.139], [6.529, 9.618, 16.356], [9.362, 9.349, 16.215], [6.257, 9.841, 14.592], [4.531, 7.196, 12.64], [8.23, 3.994, 16.35], [9.304, 2.124, 15.97], [9.128, 5.613, 15.051], [9.013, 3.217, 13.523], [7.072, 8.425, 14.119], [5.374, 3.903, 15.56]]}, "structure_after_r2SCAN": {"cell_angstrom": [10.5, 10.5, 29.0], "elements": "O O O O O O O O O Si O O Si Si O Si Si Si O O O O O O O Si O O O O O Si O O O O O O O O O O Si Si Si O Si O O O Si O O O Si Si O O Si Si Si O Si O Si Si O O Si O Si Si O Hf O O O O O O O Hf Hf O O O Hf Hf O Hf O O O Hf Hf O Hf O O O Hf O O O O O O Hf O O O O Hf O O Hf O Hf Hf O O O O Hf O Hf O O O O O Hf O Hf Hf O Hf Hf O Hf O Hf O O O Ge O Ge Y O O O Y Y O O O O Ge O Y O O O O Ge", "tags": "1001000100101011101011011101100011011110001100100000001011101111101100002221211212211121211222111111121212112122211111221221121112222212212221221111111111111111111111", "positions_angstrom": [[2.004, 1.845, 10.275], [7.977, 2.748, 6.78], [0.426, 9.484, 7.362], [2.929, 8.862, 13.915], [2.584, 2.646, 5.652], [4.185, 0.449, 6.113], [9.515, 9.741, 5.175], [1.76, 5.568, 9.93], [2.039, 4.202, 7.678], [7.746, 1.691, 7.975], [0.711, 10.108, 11.393], [6.371, 1.012, 7.518], [3.168, 1.719, 9.166], [0.568, 9.525, 5.736], [2.873, 6.327, 14.408], [5.1, 4.57, 9.381], [1.652, 5.642, 11.558], [9.56, 9.828, 8.15], [6.328, 10.288, 10.332], [1.297, 8.131, 5.238], [8.616, 6.192, 9.995], [4.294, 3.05, 9.272], [8.597, 4.931, 5.538], [9.297, 8.16, 11.817], [7.559, 2.017, 9.56], [1.609, 0.978, 11.602], [0.085, 3.268, 6.15], [8.082, 5.888, 12.543], [5.229, 5.478, 10.776], [8.351, 9.051, 7.394], [9.152, 0.88, 7.98], [5.559, 10.349, 6.771], [1.359, 4.128, 14.704], [0.153, 5.352, 12.13], [2.138, 6.81, 7.414], [3.976, 0.393, 9.593], [9.616, 9.211, 9.588], [6.752, 1.96, 11.983], [2.651, 4.652, 12.417], [9.245, 4.48, 8.122], [2.243, 1.184, 7.804], [7.773, 6.522, 7.489], [8.245, 6.984, 11.367], [3.126, 7.43, 13.237], [9.147, 3.828, 6.614], [1.614, 5.299, 5.355], [2.694, 4.742, 14.072], [8.038, 7.598, 5.153], [1.598, 0.23, 5.402], [6.657, 4.666, 8.749], [1.607, 3.85, 6.16], [4.051, 5.562, 8.672], [10.165, 6.702, 6.518], [6.602, 9.758, 5.632], [7.31, 0.982, 10.792], [1.216, 6.734, 6.079], [0.743, 1.919, 12.524], [4.865, 0.138, 14.058], [5.014, 9.665, 9.574], [2.69, 1.112, 6.235], [5.264, 7.088, 11.17], [2.073, 7.154, 12.02], [9.718, 9.582, 11.137], [4.547, 8.26, 10.259], [3.241, 10.456, 13.82], [8.066, 5.465, 8.67], [3.979, 3.928, 14.695], [8.642, 0.282, 11.422], [8.619, 6.443, 6.116], [5.19, 9.317, 8.003], [2.451, 5.576, 8.426], [8.099, 9.102, 5.782], [5.655, 4.21, 21.94], [4.186, 7.711, 23.328], [2.89, 2.464, 23.703], [4.306, 5.978, 19.81], [5.332, 9.46, 23.753], [7.034, 6.014, 20.026], [6.16, 2.694, 16.388], [8.185, 4.212, 21.75], [7.203, 4.233, 18.213], [6.772, 5.96, 22.231], [1.521, 2.464, 22.228], [1.779, 2.471, 20.117], [9.802, 4.217, 17.975], [1.817, 0.892, 18.064], [1.523, 9.462, 22.226], [0.585, 5.924, 18.469], [10.584, 2.46, 23.754], [3.167, 0.674, 19.585], [7.159, 7.67, 17.934], [2.891, 9.465, 23.7], [2.889, 5.967, 23.702], [4.186, 0.71, 23.33], [8.495, 4.213, 19.719], [4.271, 2.47, 19.865], [3.218, 4.228, 19.618], [4.691, 0.702, 18.114], [9.756, 0.895, 18.016], [4.651, 7.738, 18.035], [5.762, 9.451, 18.358], [2.936, 7.712, 21.743], [1.822, 9.466, 20.004], [5.33, 5.96, 23.753], [1.793, 4.19, 18.151], [8.14, 5.963, 23.707], [7.054, 2.46, 20.097], [5.749, 2.463, 18.448], [0.405, 4.213, 21.941], [7.025, 9.442, 20.0], [0.406, 7.713, 21.94], [10.584, 9.462, 23.753], [9.436, 7.712, 23.333], [7.546, 0.927, 14.404], [9.621, 2.484, 19.944], [5.748, 5.973, 18.337], [9.631, 5.948, 19.929], [8.372, 0.638, 16.45], [4.184, 4.21, 23.331], [8.186, 0.712, 21.749], [9.523, 9.378, 19.617], [8.142, 2.464, 23.708], [8.187, 7.711, 21.749], [0.592, 2.485, 18.514], [1.794, 5.943, 20.104], [6.773, 2.462, 22.233], [4.325, 9.45, 19.828], [7.237, 0.817, 18.153], [6.197, 5.536, 16.183], [2.935, 0.713, 21.744], [5.658, 0.712, 21.941], [9.438, 0.711, 23.332], [0.407, 0.712, 21.937], [1.521, 5.964, 22.227], [3.169, 7.743, 19.585], [5.332, 2.461, 23.758], [6.774, 9.462, 22.23], [8.519, 0.69, 19.713], [5.66, 7.711, 21.94], [9.436, 4.212, 23.335], [8.141, 9.465, 23.706], [8.456, 7.644, 19.549], [2.933, 4.212, 21.746], [10.583, 5.962, 23.756], [2.993, 0.462, 12.296], [7.53, 2.462, 13.441], [6.787, 7.608, 11.155], [9.404, 5.076, 13.316], [8.21, 7.733, 15.871], [9.696, 7.315, 17.779], [1.815, 7.538, 18.076], [6.771, 3.835, 14.205], [0.696, 2.128, 14.548], [0.525, 9.411, 18.004], [2.319, 0.752, 14.847], [4.63, 4.213, 18.058], [6.607, 9.793, 16.277], [9.44, 9.538, 16.147], [6.368, 9.955, 14.51], [4.627, 7.226, 12.653], [8.32, 4.153, 16.288], [9.343, 2.291, 15.874], [9.225, 5.723, 14.971], [9.113, 3.291, 13.354], [7.211, 8.548, 14.059], [5.507, 4.057, 15.468]]}, "run_times": ["melt and quench of 2 cells with the learned potential PET-MAD, 64 runs (166 atoms): 2,985 to 5,822 s each on 4 vCPUs (AMD EPYC, Intel Xeon).", "r²SCAN relaxation, 128 runs (166 atoms): 103 to 894 s each on 16 vCPUs (AMD EPYC, Intel Xeon).", "HSE06 single point, 4 runs (166 atoms): 470 to 863 s each on 16 vCPUs (AMD EPYC, Intel Xeon)."]}